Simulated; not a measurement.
{"formula": "KO2", "space_group": "I4/mmm", "property": "relaxed structure and ground state", "method": {"name": "PBEsol", "program": "dft", "in_general": "The crystal is relaxed with density functional theory in a plane-wave PAW code, using PBEsol, a GGA functional, with spin. DFT starts from a learned potential's guess (PET-MAD or PET-OMat) where that lies near the starting structure, and from the starting structure too where the guess goes far. A few collinear magnetic orders are tried wherever a moment survives, and the relaxation keeps the starting symmetry unless such an order lowers it. All this is at 0 K, for perfectly ordered crystals, without zero-point energy, spin–orbit coupling, a Hubbard U or long-range dispersion forces.", "caveats": ["The ground state's runs didn't search the filling of the open d or f shell, so a state of lower energy, perhaps with a gap, may have been missed."]}, "structure": {"cell": {"a": 3.856, "c": 6.594}, "sites": [["K", "2a", 0, 0, 0], ["O", "4e", 0, 0, 0.399]], "relaxed_in": "PBEsol", "starting_structure": "a measured one from the Crystallography Open Database", "before_relaxation": {"space_group": "I4/mmm", "cell": {"a": 4.033, "c": 6.699}, "sites": [["K", "2a", 0, 0, 0], ["O", "4e", 0, 0, 0.4045]]}}, "values": {"volume_Å3_per_atom": 16.34, "density_g_per_cm3": 2.41, "formation_energy_eV_per_atom": -0.903, "band_gap_eV": 0.0, "magnetic_order": "ferromagnetic", "net_spin_moment_μB_per_formula_unit": 1.0, "largest_atomic_spin_moment_μB": 0.32}, "measured": ["Measured at an unlisted temperature: a = 4.033 Å and c = 6.699 Å (Abrahams and Kalnajs, Acta Crystallographica 8, 503, 1955; COD 2310803). The relaxed volume is 10.0% smaller. In the measured cell, the relaxed fractional coordinates put every atom within 0.04 Å of its measured place."], "notes_on_the_results": {"notes": ["Relaxed KO₂: space group I4/mmm, 3 atoms in the primitive cell, 16.34 Å³ per atom, 2.41 g/cm³", "Neighbours: K has 10 O (2 at 2.63 and 8 at 2.81 Å). O has 1 O at 1.33 Å and 5 K (1 at 2.63 and 4 at 2.81 Å). The shortest K–K distance is 3.86 Å.", "Formation energy: −0.903 eV per atom, from bcc K (space group Im-3m) and O₂ molecules.", "Magnetism: ferromagnetic, with a net moment of 1.00 μB per formula unit (μ₀M = 0.238 T). The moments within atomic spheres, whose radii are about 0.4 of each atom's shortest bond and so grow with it, are O 0.32 μB.", "This is the lowest state found from six collinear starts. On the structure relaxed from parallel spins, rougher runs with fewer k-points give the states these energies in meV per O, by the share of O–O pairs that are opposed: parallel, 0; 1/4 at 3.36 Å and half at 3.86 Å, +14.1; half at 3.36 Å and half at 3.86 Å, +21; half at 3.36 Å and all at 3.86 Å, +39. With each relaxed and with the full k-points, the best other state of short period lies 15.3 meV per O higher. An order that turns over less often, as with two layers up and two down, or unevenly, as with one spin in four, lies closer to parallel spins, at +12.4 meV per O with the full k-points, but isn't counted as the best other state. The list leaves out further states, from +48 up.", "Band gap (PBEsol): none, so it is a metal. The density of states at the Fermi level, averaged over about 0.1 eV, is 0.72 per eV per atom. Its spin polarisation is 100%, in favour of the minority spin. It is a half-metal: the majority spin has a gap of 4.85 eV, with the Fermi level 0.61 eV above the gap's lower edge. But its O₂ or O₃ groups have unpaired electrons, which PBEsol spreads into a band. The superoxides of K, Rb and Cs are really insulators (Kováčik et al., 2012, arXiv:1206.1423), and this crystal may well be one too."]}, "run_times": {"this_calculation": ["PBEsol single point, 8 runs: from 2 s (3 atoms, 200 k-points, spin-polarised) to 15 s (12 atoms, 128 k-points, spin-polarised, light settings) on 4 vCPUs, summing to 41 s.", "PBEsol single point, 2 runs (spin-polarised): 7 s (6 atoms, 2,304 k-points) and 27 s (12 atoms, 1,152 k-points) on 16 vCPUs.", "PBEsol relaxation (3 atoms, 800 k-points, spin-polarised, 5 steps): 5 s on 4 vCPUs (AMD EPYC).", "PBEsol relaxation, 4 runs (spin-polarised): from 6 s (3 atoms, 4,500 k-points, 5 steps) to 22 s (12 atoms, 1,152 k-points, 4 steps) on 16 vCPUs (AMD EPYC), summing to 40 s.", "PBEsol single point with band energies, 3 runs (3 atoms, 4,608 k-points, spin-polarised): from 9 s (bands at 392 k-points) to 17 s (bands at 5 k-points) on 4 vCPUs, summing to 40 s.", "Together these used 25 vCPU-minutes."]}}